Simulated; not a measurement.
{"molecule": "Ru(NMe2)", "what": "The cross section and rate for the ionisation of (dimethylamido)ruthenium by electrons, with its polarisability, in the gas", "formula": "C2H6NRu", "ligands": {"NMe2": "dimethylamido"}, "about": "Each species is calculated as one molecule in vacuum, in its lowest form found. Molecules are chosen to fill series, and some have never been made.", "series": ["The ions of M(NMe2), in the gas", "The ions of RuX, in the gas", "The ions of Ru(NMe2)ₙ, in the gas"], "method": {"structure": "The lowest form found of the neutral, a quartet, from starts that the learned potential OrbMol-v2 proposed. It was relaxed in ωB97X-D3(BJ), in PySCF.", "cross_section": "The binary-encounter-Bethe (BEB) model of Kim and Rudd (Phys. Rev. A 50, 3954), a formula with no fitted constant, on the binding and kinetic energies of Hartree–Fock orbitals from PySCF 2.15.1. Those are in def2-TZVP. The level with the largest share (98%) of the orbital that ωB97X-D3(BJ)'s ion lacks is moved to ωB97M-V's vertical ionisation energy, as is any that lies above that, and the others keep Hartree–Fock's energies, which are often too deep. The rates depend strongly on those levels, so they're rougher than the peak. It's the total over all the ions that a collision gives, but leaves out excitation followed by autoionisation. Orbitals of like energies are listed together. Atoms beyond Ne have that basis uncontracted, and SBKJC core potentials, after Huo and Kim (Chem. Phys. Lett. 319, 576). Ionisation from those cores is left out.", "on_G₀W₀'s_levels": "The same sum, on ωB97X-D3(BJ)'s orbitals in that basis, with their binding energies from PySCF's G₀W₀ (density-fitted, by analytic continuation), and with no level moved. Each estimates a band of the photoelectron spectrum, without spin–orbit coupling, though beyond about 20 eV a real band often breaks up into satellites. Levels that DFT puts deeper than 40 eV only keep DFT's energies, and are marked so. A level's make-up is Löwdin's, in the free atoms' orbitals. Each spin has levels of its own, which only roughly stand for the ion's multiplets.", "dipole_and_polarisability": "ωB97M-V without its VV10 term, in PySCF, with all electrons in x2c-TZVPPall and diffuse functions. The polarisability is the electronic part alone, from the dipole in small static fields."}, "checks_against_measurements": ["On 1 measured peak cross section of a transition metal's compound, BEB on Hartree–Fock's levels is off by 0.30 Å² (2.0%), but that is too few to judge. BEB on G₀W₀'s levels is off by 9.7%.", "The rates, and the cross sections away from the peak, aren't checked.", "On 23 measured first photoelectron bands of transition metals' compounds (mostly closed shells), G₀W₀ is off by a mean of 0.25 eV (2.6%) and at most 0.7 eV, which passes the limit of 5% that was set beforehand. Their deeper levels aren't checked.", "On 16 measured polarisabilities (of hydrides, halides, three metallocenes and OsO4), ωB97M-V is off by a mean of 0.31 Å³ (3.6%), which passes the limit of 6% that was set beforehand, as do its trends. It had no case like this one, so this counts as unchecked."], "doubts": ["Some of these results are doubtful; see the notes after them."], "vertical_ionisation_energy_eV": {"ωB97M-V": 6.8, "PBE0-D3(BJ)": 6.7, "r²SCAN-D4": 6.72, "B2GP-PLYP-D3(BJ)": 6.8, "CCSD(T)": 6.81}, "Hartree–Fock_orbitals_[binding_eV,kinetic_eV,electrons]": [[7.5, 48.4, 1], [7.7, 43.8, 1], [8.1, 39.7, 1], [8.7, 65.2, 2, "moved to the ionisation energy"], [10.4, 67.6, 1], [10.6, 66.4, 1], [11.6, 67.7, 1], [11.7, 44.8, 1], [12.3, 60.9, 1], [12.8, 48.8, 1], [13.1, 33.9, 2], [13.8, 27.3, 2], [15.4, 34.4, 2], [15.9, 26.5, 2], [16.2, 29.6, 2], [21.5, 40.3, 2], [24.9, 36.7, 2], [30.8, 46.9, 2], [55.5, 60.0, 3], [61.0, 59.5, 3], [83.3, 37.2, 1], [87.8, 36.9, 1], [305.1, 436.0, 4], [421.3, 601.9, 2]], "BEB_cross_section_Å²": {"8 eV": 0.316, "10 eV": 1.3, "12 eV": 2.32, "15 eV": 4.15, "20 eV": 7.38, "30 eV": 11.6, "50 eV": 14.9, "70 eV": 15.5, "100 eV": 15.0, "200 eV": 11.9, "500 eV": 7.04, "1000 eV": 4.28}, "its_peak": {"eV": 71, "Å²": 15.5}, "BEB_rate_coefficient_for_Maxwellian_electrons_m³_per_s": {"kT = 2 eV": {"value": 1.4e-15, "with_the_methods'_highest_and_lowest_ionisation_energies": [1.4e-15, 1.5e-15]}, "kT = 3 eV": {"value": 7.1e-15, "with_the_methods'_highest_and_lowest_ionisation_energies": [7.1e-15, 7.2e-15]}, "kT = 5 eV": {"value": 3.2e-14, "with_the_methods'_highest_and_lowest_ionisation_energies": [3.2e-14, 3.2e-14]}, "kT = 10 eV": {"value": 1.3e-13, "with_the_methods'_highest_and_lowest_ionisation_energies": [1.3e-13, 1.3e-13]}}, "on_G₀W₀'s_levels": {"G₀W₀_levels_[binding_eV,kinetic_eV,electrons,make-up]": [[6.7, 54.2, 1, "47% N 2p, 33% Ru 4d"], [6.8, 44.1, 1, "41% Ru 4d, 31% Ru 5s"], [6.8, 64.1, 2, "97% Ru 4d"], [7.9, 42.9, 1, "57% N 2p, 24% Ru 4d"], [8.1, 65.8, 2, "98% Ru 4d"], [8.9, 66.3, 1, "100% Ru 4d"], [9.8, 54.3, 1, "65% Ru 4d, 21% N 2p"], [11.0, 46.2, 1, "40% N 2p, 20% C 2p"], [11.6, 47.9, 1, "29% N 2p, 29% Ru 4d"], [12.7, 34.0, 2, "53% C 2p, 33% H 1s"], [13.4, 28.0, 2, "59% C 2p, 38% H 1s"], [14.6, 35.7, 2, "46% C 2p, 29% N 2p"], [15.0, 26.6, 2, "52% C 2p, 26% H 1s"], [15.3, 30.0, 2, "48% C 2p, 24% H 1s"], [19.4, 41.5, 2, "31% H 1s, 22% C 2p"], [22.4, 38.1, 2, "48% C 2s, 32% H 1s"], [26.7, 48.0, 2, "42% N 2s, 28% C 2s"], [50.1, 60.2, 3, "99% Ru 4p", "DFT's"], [52.3, 60.0, 3, "99% Ru 4p", "DFT's"], [73.7, 37.3, 1, "99% Ru 4s", "DFT's"], [75.6, 37.3, 1, "99% Ru 4s", "DFT's"], [279.5, 435.5, 4, "99% C 1s", "DFT's"], [391.2, 601.4, 2, "100% N 1s", "DFT's"]], "BEB_cross_section_Å²": {"8 eV": 0.548, "10 eV": 1.95, "12 eV": 3.41, "15 eV": 5.65, "20 eV": 9.36, "30 eV": 14.0, "50 eV": 17.4, "70 eV": 17.9, "100 eV": 17.2, "200 eV": 13.5, "500 eV": 7.92, "1000 eV": 4.79}, "its_peak": {"eV": 68, "Å²": 17.9}, "BEB_rate_coefficient_for_Maxwellian_electrons_m³_per_s": {"kT = 2 eV": 2.1e-15, "kT = 3 eV": 9.9e-15, "kT = 5 eV": 4.2e-14, "kT = 10 eV": 1.6e-13}, "agreement": "Its first level, at 6.71 eV, is 1% below ωB97M-V's vertical ionisation energy without its spin–orbit shift. Its peak is 16% above that on Hartree–Fock's levels, and its rate at kT = 3 eV is 40% above theirs."}, "in_ωB97M-V": {"dipole_moment_D": 1.29, "mean_polarisability_Å³": 12.9}, "atoms_in_ωB97X-D3(BJ)_Å": "Ru 0.000 0.000 0.000; C -0.972 1.847 -2.075; N -1.078 1.378 -0.713; C -2.090 2.072 0.048; H -1.918 1.718 -2.623; H -0.711 2.916 -2.116; H -0.197 1.292 -2.609; H -1.881 3.152 0.108; H -2.133 1.682 1.068; H -3.088 1.953 -0.402", "notes_on_the_results": {"doubts": ["The lowest state of Ru(NMe2)⁺ at the neutral's structure differs from the neutral's by more than one electron's orbital, so a spectrum's first strong band may be another's."]}, "run_times": ["ωB97X-D3(BJ) relaxations of a neutral species, with its vibrations, and its single points in four functionals and with spin–orbit coupling, and its ions at that structure, its Hartree–Fock orbitals and its dipole in small fields, in PySCF (10 atoms): 1,782 s on 4 vCPUs (AMD EPYC).", "ωB97X-D3(BJ) single points of a neutral and its cation, with the neutral's Hartree–Fock orbitals and G0W0 levels, in PySCF (10 atoms): 188 s on 4 vCPUs (Intel Xeon)."]}